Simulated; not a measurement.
{"formula": "PbSnWO6", "space_group": "P-31c", "property": "refractive index and optical absorption", "method": {"name": "r²SCAN by independent particles, moved to HSE06's gap, without excitons, local fields, phonons or spin–orbit coupling", "program": "dft", "known_error": "In our tests on 54 crystals with direct gaps over 1.2 eV, it missed the refractive index measured below the gap by 3% on average, while Abbe numbers were about a quarter too high, and absorption near the edge was often only half the measured."}, "notes": ["If p, d or f levels of Pb and W form a band edge, spin–orbit coupling mixes them, which can brighten a weak or forbidden transition, though not one that parity forbids.", "The onsets share the error of HSE06's gap. In our tests on 25 oxides of early transition metals to which it gave 2 to 4 eV, HSE06 missed the measured gap, mostly an edge of absorption, by 0.4 eV on average, and was usually too wide.", "The remaining notes are on the crystal's structure and ground state.", "The gap in r²SCAN is typically 20 to 30% too narrow, by our tests."], "values": {"refractive_index_at_long_wavelengths": 2.22, "electronic_permittivity": 4.91, "refractive_index_at_589_nm": 2.32, "refractive_index_at_589_nm_by_polarisation": {"across c": 2.32, "along c": 2.31}, "birefringence_at_long_wavelengths": 0.031, "birefringence_at_589_nm": 0.017, "abbe_number": null, "onset_of_direct_absorption_at_1_per_μm_eV": 3.59, "onset_above_band_gap_eV": 1.11, "onset_of_direct_absorption_at_10_per_μm_eV": 3.81, "direct_absorption_at_589_nm_per_μm": 0, "efficiency_of_an_ideal_solar_cell_0.5_μm_thick_by_direct_absorption_percent": 3.0}, "structure": {"cell": {"a": 5.365, "c": 10.503}, "sites": [["Pb", "2b", 0, 0, 0], ["Sn", "2c", "1/3", "2/3", 0.25], ["W", "2d", "2/3", "1/3", 0.25], ["O", "12i", 0.0184, 0.3942, 0.6459]], "relaxed_in": "r²SCAN", "starting_structure": "a calculated one from the Alexandria database"}, "ground_state": {"method": "r²SCAN", "program": "dft", "energy_above_hull_meV_per_atom": 108, "magnetic_order": "none"}, "notes_on_the_results": {"notes": ["Every transition is moved up by 0.76 eV, which makes the least direct gap 2.48 eV, as in HSE06. That is also its band gap.", "The transition across r²SCAN's least direct gap, at Γ, is weak: its Kane energy 2|p|²/m is 0.16 eV, as a mean over polarisations (0.00 across c and 0.49 along c). The first transition at that point whose mean Kane energy is 1 eV or more lies 2.11 eV higher.", "Direct absorption that is under 1 per μm, but can still matter in a thick piece, begins at the least direct gap of 2.48 eV.", "The polarisations' onsets lie close together: their spread, from where one reaches 1 per μm to where all do, is 0.05 eV.", "Up to 9 eV, the mean ε₂, smoothed by 0.1 eV, has peaks of 3.2 at 4.0 eV, 7.5 at 5.6 eV and 5.2 at 7.1 eV.", "The mean index rises by 0.0908 from 656 to 486 nm, for an Abbe number of 14.5, which doesn't count, since the crystal absorbs at or near those wavelengths.", "Sunlight (AM1.5G) offers 6.4 mA/cm² above the band gap of 2.48 eV, of which a film 500 nm thick on a mirror, with no reflection at its front, absorbs 1.5. With only the radiative loss of a perfect absorber with that gap, a film's efficiency would be 3.0%."]}, "run_times": {"this_property": ["HSE06 single point with band energies (18 atoms, 48 k-points, bands at 2 k-points): 58 s on 16 vCPUs (Intel Xeon).", "r²SCAN single point with independent-particle optics (18 atoms, 75 k-points, 144 bands, k·p interpolation between the k-points): 72 s on 4 vCPUs (Intel Xeon).", "r²SCAN single point with independent-particle optics (18 atoms, 75 k-points, 1 k-point for the optics, 37 empty bands): 22 s on 4 vCPUs (Intel Xeon).", "Together these used 22 vCPU-minutes."]}}